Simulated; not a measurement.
{"series": "on several surfaces: TaCl₅ dissociates at its bond to Cl", "what_changes": "the surface", "about": "These values are gathered from the members' own records, and the series may have further members that aren't given here. A pair of members is compared in the methods that have both. The methods disagree on it if two put it in opposite orders, each by more than any stated margin, and it's otherwise too close to tell if one is within that margin. Signs are counted likewise. A percentage is null where the mean size is within the margin. Agreement between methods doesn't show that they're right.", "quantities": [{"quantity": "the barrier from the lowest earlier minimum on the surface to the saddle, in eV", "methods_and_checks": ["Plane-wave PAW DFT on slabs in VASP 6.6.1, with no zero-point terms. A learned potential proposed the structures, r²SCAN+rVV10 converged them, and any other method is a single point on those. This sort of step missed our check against measurements. Against 2 measured activation energies of water's and methanol's sticking on Si(001), with zero-point terms added, r²SCAN+rVV10 was off by 0.45 eV on average (123% of their mean size), and too low in each. On the same structures the error was 0.27 eV (74%) in HSE06-D3(BJ), 0.33 eV (92%) in rev-vdW-DF2, 0.15 eV (40%) in RPBE. An apparent activation energy of sticking is only a rough measure of the saddle's energy from the gas. No precursor was checked. These checks, and any counts of repeated searches, are from calculations in our DFT code, another code. On our DFT code's structures for 81 cases, VASP's barriers and energies differed from that code's by a mean 0.016 eV in r²SCAN+rVV10 (1.4% of their mean size), by 0.009 eV or less in HSE06-D3(BJ) and RPBE (under 1%), and by 0.031 eV in rev-vdW-DF2 (3%). In the 38 quickest of 64 cases that were repeated whole, r²SCAN+rVV10's values differed by a median 0.013 eV (1%). But three of those searches ended with another path or site, and had values up to fourfold, or 1.5 eV, apart. RPBE has no dispersion term, so can put a state that dispersion binds, as it does a large adsorbed molecule, far too high. The methods' agreement is therefore also counted without it."], "members": [{"member": "bare Si(100), with buckled dimers (p(2×2))", "note": "A path with no barrier was found."}, {"member": "bare monoclinic HfO₂(-111)", "r²SCAN+rVV10": 0.5, "HSE06-D3(BJ)": 0.46, "rev-vdW-DF2": 0.49, "RPBE": 0.5}, {"member": "bare α-Al₂O₃(0001)", "r²SCAN+rVV10": 0.1, "HSE06-D3(BJ)": 0.12, "rev-vdW-DF2": 0.09, "RPBE": -0.02}], "agreement": {"margin": 0.03, "all methods but RPBE": {"on_each_member's_sign": {"agree": 2, "disagree": 0}, "on_each_pair's_order": {"agree": 1, "disagree": 0}}, "all methods": {"on_each_member's_sign": {"agree": 1, "disagree": 0, "too_close_to_tell": 1}, "on_each_pair's_order": {"agree": 1, "disagree": 0}}, "HSE06-D3(BJ) against r²SCAN+rVV10": {"on_each_member's_sign": {"agree": 2, "disagree": 0}, "on_each_pair's_order": {"agree": 1, "disagree": 0}, "mean_difference": -0.01, "mean_absolute_difference_as_percent_of_the_mean_size": 10.0, "mean_absolute_difference_in_changes_between_members_as_percent_of_their_mean_size": 15.0}, "rev-vdW-DF2 against r²SCAN+rVV10": {"on_each_member's_sign": {"agree": 2, "disagree": 0}, "on_each_pair's_order": {"agree": 1, "disagree": 0}, "mean_difference": -0.01, "mean_absolute_difference_as_percent_of_the_mean_size": 3.3, "mean_absolute_difference_in_changes_between_members_as_percent_of_their_mean_size": 0.0}, "RPBE against r²SCAN+rVV10": {"on_each_member's_sign": {"agree": 1, "disagree": 0, "too_close_to_tell": 1}, "on_each_pair's_order": {"agree": 1, "disagree": 0}, "mean_difference": -0.06, "mean_absolute_difference_as_percent_of_the_mean_size": 20.0, "mean_absolute_difference_in_changes_between_members_as_percent_of_their_mean_size": 30.0}}}, {"quantity": "the largest rise on the whole way from the reactants to the products, any desorption included, in eV", "methods_and_checks": ["Plane-wave PAW DFT on slabs in VASP 6.6.1, with no zero-point terms. A learned potential proposed the structures, r²SCAN+rVV10 converged them, and any other method is a single point on those. This sort of step missed our check against measurements. Against 2 measured activation energies of water's and methanol's sticking on Si(001), with zero-point terms added, r²SCAN+rVV10 was off by 0.45 eV on average (123% of their mean size), and too low in each. On the same structures the error was 0.27 eV (74%) in HSE06-D3(BJ), 0.33 eV (92%) in rev-vdW-DF2, 0.15 eV (40%) in RPBE. An apparent activation energy of sticking is only a rough measure of the saddle's energy from the gas. No precursor was checked. These checks, and any counts of repeated searches, are from calculations in our DFT code, another code. On our DFT code's structures for 81 cases, VASP's barriers and energies differed from that code's by a mean 0.016 eV in r²SCAN+rVV10 (1.4% of their mean size), by 0.009 eV or less in HSE06-D3(BJ) and RPBE (under 1%), and by 0.031 eV in rev-vdW-DF2 (3%). In the 38 quickest of 64 cases that were repeated whole, r²SCAN+rVV10's values differed by a median 0.013 eV (1%). But three of those searches ended with another path or site, and had values up to fourfold, or 1.5 eV, apart. RPBE has no dispersion term, so can put a state that dispersion binds, as it does a large adsorbed molecule, far too high. The methods' agreement is therefore also counted without it."], "members": [{"member": "bare Si(100), with buckled dimers (p(2×2))", "note": "A path with no barrier was found. The rise from the adsorbed complex is unknown."}, {"member": "bare monoclinic HfO₂(-111)", "r²SCAN+rVV10": 0.5, "HSE06-D3(BJ)": 0.46, "rev-vdW-DF2": 0.49, "RPBE": 0.5}, {"member": "bare α-Al₂O₃(0001)", "r²SCAN+rVV10": 0.1, "HSE06-D3(BJ)": 0.12, "rev-vdW-DF2": 0.09, "RPBE": -0.02}], "agreement": {"margin": 0.03, "all methods but RPBE": {"on_each_member's_sign": {"agree": 2, "disagree": 0}, "on_each_pair's_order": {"agree": 1, "disagree": 0}}, "all methods": {"on_each_member's_sign": {"agree": 1, "disagree": 0, "too_close_to_tell": 1}, "on_each_pair's_order": {"agree": 1, "disagree": 0}}, "HSE06-D3(BJ) against r²SCAN+rVV10": {"on_each_member's_sign": {"agree": 2, "disagree": 0}, "on_each_pair's_order": {"agree": 1, "disagree": 0}, "mean_difference": -0.01, "mean_absolute_difference_as_percent_of_the_mean_size": 10.0, "mean_absolute_difference_in_changes_between_members_as_percent_of_their_mean_size": 15.0}, "rev-vdW-DF2 against r²SCAN+rVV10": {"on_each_member's_sign": {"agree": 2, "disagree": 0}, "on_each_pair's_order": {"agree": 1, "disagree": 0}, "mean_difference": -0.01, "mean_absolute_difference_as_percent_of_the_mean_size": 3.3, "mean_absolute_difference_in_changes_between_members_as_percent_of_their_mean_size": 0.0}, "RPBE against r²SCAN+rVV10": {"on_each_member's_sign": {"agree": 1, "disagree": 0, "too_close_to_tell": 1}, "on_each_pair's_order": {"agree": 1, "disagree": 0}, "mean_difference": -0.06, "mean_absolute_difference_as_percent_of_the_mean_size": 20.0, "mean_absolute_difference_in_changes_between_members_as_percent_of_their_mean_size": 30.0}}}, {"quantity": "the saddle's energy from the gas, in eV", "methods_and_checks": ["Plane-wave PAW DFT on slabs in VASP 6.6.1, with no zero-point terms. A learned potential proposed the structures, r²SCAN+rVV10 converged them, and any other method is a single point on those. This sort of step missed our check against measurements. Against 2 measured activation energies of water's and methanol's sticking on Si(001), with zero-point terms added, r²SCAN+rVV10 was off by 0.45 eV on average (123% of their mean size), and too low in each. On the same structures the error was 0.27 eV (74%) in HSE06-D3(BJ), 0.33 eV (92%) in rev-vdW-DF2, 0.15 eV (40%) in RPBE. An apparent activation energy of sticking is only a rough measure of the saddle's energy from the gas. No precursor was checked. These checks, and any counts of repeated searches, are from calculations in our DFT code, another code. On our DFT code's structures for 81 cases, VASP's barriers and energies differed from that code's by a mean 0.016 eV in r²SCAN+rVV10 (1.4% of their mean size), by 0.009 eV or less in HSE06-D3(BJ) and RPBE (under 1%), and by 0.031 eV in rev-vdW-DF2 (3%). In the 38 quickest of 64 cases that were repeated whole, r²SCAN+rVV10's values differed by a median 0.013 eV (1%). But three of those searches ended with another path or site, and had values up to fourfold, or 1.5 eV, apart. RPBE has no dispersion term, so can put a state that dispersion binds, as it does a large adsorbed molecule, far too high. The methods' agreement is therefore also counted without it."], "members": [{"member": "bare Si(100), with buckled dimers (p(2×2))", "note": "A path with no barrier was found."}, {"member": "bare monoclinic HfO₂(-111)", "r²SCAN+rVV10": -3.03, "HSE06-D3(BJ)": -3.32, "rev-vdW-DF2": -2.56, "RPBE": -0.77}, {"member": "bare α-Al₂O₃(0001)", "r²SCAN+rVV10": -2.92, "HSE06-D3(BJ)": -3.18, "rev-vdW-DF2": -2.72, "RPBE": -0.88}], "agreement": {"margin": 0.03, "all methods but RPBE": {"on_each_member's_sign": {"agree": 2, "disagree": 0}, "on_each_pair's_order": {"agree": 0, "disagree": 1}}, "all methods": {"on_each_member's_sign": {"agree": 2, "disagree": 0}, "on_each_pair's_order": {"agree": 0, "disagree": 1}}, "HSE06-D3(BJ) against r²SCAN+rVV10": {"on_each_member's_sign": {"agree": 2, "disagree": 0}, "on_each_pair's_order": {"agree": 1, "disagree": 0}, "mean_difference": -0.275, "mean_absolute_difference_as_percent_of_the_mean_size": 9.2, "mean_absolute_difference_in_changes_between_members_as_percent_of_their_mean_size": 27.3}, "rev-vdW-DF2 against r²SCAN+rVV10": {"on_each_member's_sign": {"agree": 2, "disagree": 0}, "on_each_pair's_order": {"agree": 0, "disagree": 1}, "mean_difference": 0.335, "mean_absolute_difference_as_percent_of_the_mean_size": 11.3, "mean_absolute_difference_in_changes_between_members_as_percent_of_their_mean_size": 245.5}, "RPBE against r²SCAN+rVV10": {"on_each_member's_sign": {"agree": 2, "disagree": 0}, "on_each_pair's_order": {"agree": 0, "disagree": 1}, "mean_difference": 2.15, "mean_absolute_difference_as_percent_of_the_mean_size": 72.3, "mean_absolute_difference_in_changes_between_members_as_percent_of_their_mean_size": 200.0}}}, {"quantity": "the adsorption energy, in eV", "methods_and_checks": ["Plane-wave PAW DFT on slabs in VASP 6.6.1, with no zero-point terms. A learned potential proposed the structures, r²SCAN+rVV10 converged them, and any other method is a single point on those. This sort of step missed our check against measurements. Against 2 measured activation energies of water's and methanol's sticking on Si(001), with zero-point terms added, r²SCAN+rVV10 was off by 0.45 eV on average (123% of their mean size), and too low in each. On the same structures the error was 0.27 eV (74%) in HSE06-D3(BJ), 0.33 eV (92%) in rev-vdW-DF2, 0.15 eV (40%) in RPBE. An apparent activation energy of sticking is only a rough measure of the saddle's energy from the gas. No precursor was checked. These checks, and any counts of repeated searches, are from calculations in our DFT code, another code. On our DFT code's structures for 81 cases, VASP's barriers and energies differed from that code's by a mean 0.016 eV in r²SCAN+rVV10 (1.4% of their mean size), by 0.009 eV or less in HSE06-D3(BJ) and RPBE (under 1%), and by 0.031 eV in rev-vdW-DF2 (3%). In the 38 quickest of 64 cases that were repeated whole, r²SCAN+rVV10's values differed by a median 0.013 eV (1%). But three of those searches ended with another path or site, and had values up to fourfold, or 1.5 eV, apart. RPBE has no dispersion term, so can put a state that dispersion binds, as it does a large adsorbed molecule, far too high. The methods' agreement is therefore also counted without it."], "members": [{"member": "bare Si(100), with buckled dimers (p(2×2))", "note": "Its own record lists a doubt. A deeper minimum, in which a bond had already parted, isn't counted.", "r²SCAN+rVV10": -1.3, "HSE06-D3(BJ)": -1.55, "rev-vdW-DF2": -1.3, "RPBE": 0.02}, {"member": "bare monoclinic HfO₂(-111)", "r²SCAN+rVV10": -3.53, "HSE06-D3(BJ)": -3.78, "rev-vdW-DF2": -3.05, "RPBE": -1.27}, {"member": "bare α-Al₂O₃(0001)", "r²SCAN+rVV10": -3.02, "HSE06-D3(BJ)": -3.3, "rev-vdW-DF2": -2.81, "RPBE": -0.86}], "agreement": {"margin": 0.03, "all methods but RPBE": {"on_each_member's_sign": {"agree": 3, "disagree": 0}, "on_each_pair's_order": {"agree": 3, "disagree": 0}}, "all methods": {"on_each_member's_sign": {"agree": 2, "disagree": 0, "too_close_to_tell": 1}, "on_each_pair's_order": {"agree": 3, "disagree": 0}}, "HSE06-D3(BJ) against r²SCAN+rVV10": {"on_each_member's_sign": {"agree": 3, "disagree": 0}, "on_each_pair's_order": {"agree": 3, "disagree": 0}, "mean_difference": -0.26, "mean_absolute_difference_as_percent_of_the_mean_size": 9.9, "mean_absolute_difference_in_changes_between_members_as_percent_of_their_mean_size": 1.3}, "rev-vdW-DF2 against r²SCAN+rVV10": {"on_each_member's_sign": {"agree": 3, "disagree": 0}, "on_each_pair's_order": {"agree": 3, "disagree": 0}, "mean_difference": 0.23, "mean_absolute_difference_as_percent_of_the_mean_size": 8.8, "mean_absolute_difference_in_changes_between_members_as_percent_of_their_mean_size": 21.5}, "RPBE against r²SCAN+rVV10": {"on_each_member's_sign": {"agree": 2, "disagree": 0, "too_close_to_tell": 1}, "on_each_pair's_order": {"agree": 3, "disagree": 0}, "mean_difference": 1.91, "mean_absolute_difference_as_percent_of_the_mean_size": 73.1, "mean_absolute_difference_in_changes_between_members_as_percent_of_their_mean_size": 42.2}}}, {"quantity": "the reaction energy, in eV", "methods_and_checks": ["Plane-wave PAW DFT on slabs in VASP 6.6.1, with no zero-point terms. A learned potential proposed the structures, r²SCAN+rVV10 converged them, and any other method is a single point on those. This sort of step missed our check against measurements. Against 2 measured activation energies of water's and methanol's sticking on Si(001), with zero-point terms added, r²SCAN+rVV10 was off by 0.45 eV on average (123% of their mean size), and too low in each. On the same structures the error was 0.27 eV (74%) in HSE06-D3(BJ), 0.33 eV (92%) in rev-vdW-DF2, 0.15 eV (40%) in RPBE. An apparent activation energy of sticking is only a rough measure of the saddle's energy from the gas. No precursor was checked. These checks, and any counts of repeated searches, are from calculations in our DFT code, another code. On our DFT code's structures for 81 cases, VASP's barriers and energies differed from that code's by a mean 0.016 eV in r²SCAN+rVV10 (1.4% of their mean size), by 0.009 eV or less in HSE06-D3(BJ) and RPBE (under 1%), and by 0.031 eV in rev-vdW-DF2 (3%). In the 38 quickest of 64 cases that were repeated whole, r²SCAN+rVV10's values differed by a median 0.013 eV (1%). But three of those searches ended with another path or site, and had values up to fourfold, or 1.5 eV, apart. RPBE has no dispersion term, so can put a state that dispersion binds, as it does a large adsorbed molecule, far too high. The methods' agreement is therefore also counted without it."], "members": [{"member": "bare Si(100), with buckled dimers (p(2×2))", "note": "Its own record lists a doubt. In RPBE another of its products lies lower. A deeper minimum, in which a bond had already parted, isn't counted.", "r²SCAN+rVV10": -2.46, "HSE06-D3(BJ)": -2.8, "rev-vdW-DF2": -2.33, "RPBE": -0.91}, {"member": "bare monoclinic HfO₂(-111)", "r²SCAN+rVV10": -3.94, "HSE06-D3(BJ)": -4.21, "rev-vdW-DF2": -3.37, "RPBE": -1.16}, {"member": "bare α-Al₂O₃(0001)", "r²SCAN+rVV10": -4.06, "HSE06-D3(BJ)": -4.26, "rev-vdW-DF2": -3.84, "RPBE": -2.16}], "agreement": {"margin": 0.03, "all methods but RPBE": {"on_each_member's_sign": {"agree": 3, "disagree": 0}, "on_each_pair's_order": {"agree": 3, "disagree": 0}}, "all methods": {"on_each_member's_sign": {"agree": 3, "disagree": 0}, "on_each_pair's_order": {"agree": 3, "disagree": 0}}, "HSE06-D3(BJ) against r²SCAN+rVV10": {"on_each_member's_sign": {"agree": 3, "disagree": 0}, "on_each_pair's_order": {"agree": 3, "disagree": 0}, "mean_difference": -0.27, "mean_absolute_difference_as_percent_of_the_mean_size": 7.7, "mean_absolute_difference_in_changes_between_members_as_percent_of_their_mean_size": 8.7}, "rev-vdW-DF2 against r²SCAN+rVV10": {"on_each_member's_sign": {"agree": 3, "disagree": 0}, "on_each_pair's_order": {"agree": 3, "disagree": 0}, "mean_difference": 0.307, "mean_absolute_difference_as_percent_of_the_mean_size": 8.8, "mean_absolute_difference_in_changes_between_members_as_percent_of_their_mean_size": 27.5}, "RPBE against r²SCAN+rVV10": {"on_each_member's_sign": {"agree": 3, "disagree": 0}, "on_each_pair's_order": {"agree": 3, "disagree": 0}, "mean_difference": 2.08, "mean_absolute_difference_as_percent_of_the_mean_size": 59.6, "mean_absolute_difference_in_changes_between_members_as_percent_of_their_mean_size": 76.9}}}]}